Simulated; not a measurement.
{"formula": "Ce2O2Te", "space_group": "I4/mmm", "property": "Raman spectrum", "method": {"name": "harmonic modes at Γ, from force constants by displacements in r²SCAN", "program": "The DFT code, with our own scripts for the modes and their symmetries", "known_error": "In our tests on 11 magnets with a gap, ten of them with a U, half of 62 measured Raman lines were met within 1.2%, and nine in ten within 3.8%."}, "notes": ["Only a few kinds of bond are examined in naming a mode's motion, so it may also stretch others.", "The magnetic order has less symmetry than the atoms, and the modes are averaged over its domains, so any splitting that it causes is left out.", "Scattering by magnons is left out.", "The values leave out spin–orbit coupling.", "The remaining notes are on the crystal's structure and ground state.", "r²SCAN leaves the 4f electron of trivalent Ce at the Fermi level, which can make an insulator a metal. A partly filled 4f shell has several states in r²SCAN, and a calculation can end in one that is up to 0.1 eV per atom above the lowest.", "Beside the open 4f shell of trivalent Ce, Eu or Yb, the gap in r²SCAN usually opens at the 4f levels, and was 4 to 8 times too narrow in our tests on five oxides.", "r²SCAN can choose the wrong magnetic order, or give one to a crystal that really has none."], "caution": "Some of these results are doubtful; see the notes after them.", "values": {"lines_allowed_by_symmetry": 4, "strongest_line_cm-1": null, "strongest_line_percent_of_area": null, "strongest_line_efficiency_1e-9_per_cm_per_sr": null, "total_efficiency_1e-9_per_cm_per_sr": null, "lines": [{"frequency_cm-1": 106, "symmetry": "Eg", "kinetic_energy_and_motion": "Ce 100%"}, {"frequency_cm-1": 194, "symmetry": "A1g", "kinetic_energy_and_motion": "Ce 100%"}, {"frequency_cm-1": 300, "symmetry": "B1g", "kinetic_energy_and_motion": "O 100%; stretches Ce–O"}, {"frequency_cm-1": 418, "symmetry": "Eg", "kinetic_energy_and_motion": "O 100%; stretches Ce–O"}], "optical_modes_by_where_symmetry_allows_them": {"Raman": "A1g + B1g + 2Eg", "infrared": "2A2u + 2Eu"}}, "structure": {"cell": {"a": 4.079, "c": 12.968}, "sites": [["Ce", "4e", 0, 0, 0.3414], ["O", "4d", 0, 0.5, 0.25], ["Te", "2a", 0, 0, 0]], "relaxed_in": "r²SCAN", "starting_structure": "a measured one from the Crystallography Open Database"}, "ground_state": {"method": "r²SCAN", "program": "dft", "energy_above_hull_meV_per_atom": 0, "magnetic_order": "ferromagnetic", "kind_of_order_is_decided_in_this_method": false}, "notes_on_the_results": {"notes": ["The lines' areas aren't calculated. The DFT code gives a magnet's only in a GGA, and in PBEsol without a U this one has no gap, or almost none.", "Its harmonic spectrum, by frozen waves, isn't settled, since shifts of the atoms by about 0.003 Å changed the energy or the moments by more than harmonic forces allow. So its stability isn't known, and the same may have spoilt the numbers here.", "The remaining notes are on the crystal's structure and ground state.", "A distortion to a lower symmetry strains the crystal by up to 0.6% and shifts atoms by up to 0.03 Å, which is averaged out in the structure that is given."]}, "run_times": {"this_property": ["r²SCAN finite-difference Γ-point phonons with their ground state (5 atoms, 405 k-points, spin-polarised): 7.9 min on 16 vCPUs (Intel Xeon).", "PBEsol single point (5 atoms, 96 k-points, spin-polarised): 7 s on 4 vCPUs (Intel Xeon).", "Together these used 2.1 vCPU-hours."]}}